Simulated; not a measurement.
{"formula": "Cm2SCl4", "space_group": "C2/c", "property": "band gap", "method": {"name": "HSE06, without phonons or spin–orbit coupling, but for the values that name the coupling", "program": "dft", "known_error": "We have no test on such magnets, and in our tests on four magnetic dioxides of actinides HSE06 missed the measured gap by 0.3 eV on average."}, "notes": ["HSE06's band edges were sought on its k-mesh, at points where the ground state's bands lie at or near their edges, and where its own levels pointed to a narrower gap. So a place that symmetry doesn't fix is usually taken from those bands, and is only rough.", "That is with the moments along c, and is only an estimate, since a magnet's band edges may be other states in the two methods.", "Coordinates of k are in the reciprocal axes of the conventional cell.", "The remaining notes are on the crystal's structure and ground state.", "Nearly all the compounds of Cm from which the hull is built are copies of like elements' compounds, so a missing competing phase is likelier than usual.", "r²SCAN can choose the wrong magnetic order, or give one to a crystal that really has none."], "values": {"band_gap_eV": 4.69, "gap_type": "indirect, but nearly direct", "valence_top_at": "near k = (0, 0.42, 0)", "conduction_bottom_at": "zone-boundary point k = (0.5, 0.5, 0)", "least_direct_gap_eV": 4.71, "least_direct_gap_at": "near k = (0, 0.42, 0)", "band_gap_with_spin_orbit_eV": 4.4}, "structure": {"cell": {"a": 15.327, "b": 6.451, "c": 7.043, "beta": 98.03}, "sites": [["Cm", "8f", 0.1071, 0.2068, 0.0769], ["S", "4e", 0, 0.9356, 0.25], ["Cl", "8f", 0.0885, 0.3952, 0.4246], ["Cl", "8f", 0.2203, 0.0789, 0.8201]], "relaxed_in": "r²SCAN", "starting_structure": "a guess, made by putting other elements into another crystal's structure, with its cell estimated from like compounds, by learned potentials and a fit to DFT's volumes"}, "ground_state": {"method": "r²SCAN", "program": "dft", "energy_above_hull_meV_per_atom": 4, "band_gap_eV": 3.24, "band_gap_with_spin_orbit_eV": 2.95, "magnetic_order": "antiferromagnetic"}, "notes_on_the_results": {"notes": ["At their nearest, the two edges' k-points lie 0.22 Å⁻¹ apart.", "The gap with spin–orbit coupling is HSE06's, less the 0.29 eV that the coupling takes from the gap in r²SCAN on this structure."]}, "run_times": {"this_property": ["HSE06 single point with band energies (14 atoms, 18 k-points, bands at 7 k-points, spin-polarised): 6.1 min on 16 vCPUs (AMD EPYC)."]}}